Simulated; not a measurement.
{"formula": "CsTl(BH4)2", "space_group": "R-3m", "property": "elastic stiffness", "method": {"name": "r²SCAN, from the stresses under strains of about 1% with the atoms relaxed, at 0 K", "program": "dft", "known_error": "In our tests of r²SCAN on semiconductors and insulators without moments, the bulk modulus was typically 6% from the measured one (167 crystals), and the shear modulus 4%, mostly too high (57)."}, "notes": ["The constants are the independent ones, in Voigt's notation, with x along a and y in the plane of a and b.", "The first three moduli are a polycrystal's, as Hill's means of Reuss's and Voigt's bounds, and they give the sound speeds and the Debye temperature. The hydrostatic bulk modulus is a single crystal's, in the limit of zero pressure. The minimum conductivity is Cahill's estimate of what vibrations alone would carry in the same solid fully disordered, at high temperature, and isn't the crystal's.", "An elastically stable crystal can still have unstable vibrations.", "The values leave out spin–orbit coupling.", "The remaining notes are on the crystal's structure and ground state.", "The gap in r²SCAN is typically 20 to 30% too narrow, by our tests.", "With spin–orbit coupling a gap in r²SCAN is usually too narrow, so it needn't be nearer the real one than the gap without."], "caution": "Some of these results are doubtful; see the notes after them.", "structure": {"cell": {"a": 5.018, "c": 24.082}, "sites": [["Cs", "3a", 0, 0, 0], ["Tl", "3b", 0, 0, 0.5], ["B", "6c", 0, 0, 0.2435], ["H", "6c", 0, 0, 0.2945], ["H", "18h", 0.1332, 0.8668, 0.7734]], "relaxed_in": "r²SCAN", "starting_structure": "a calculated one from the Alexandria database"}, "values": {"bulk_modulus_GPa": 14.8, "shear_modulus_GPa": 6.7, "young_modulus_GPa": 17.4, "poisson_ratio": 0.3, "elastically_stable": true, "elastic_constants_GPa": {"C11": 24.8, "C12": 10.1, "C13": 11.5, "C33": 18.8, "C44": 10.4, "C14": 5.1}, "density_g_per_cm3": 3.48, "hydrostatic_bulk_modulus_GPa": 14.7, "bulk_modulus_bounds_GPa": [14.7, 15.0], "shear_modulus_bounds_GPa": [5.3, 8.0], "universal_anisotropy_index": 2.5, "bulk_over_shear_modulus": 2.23, "young_moduli_along_x_y_z_GPa": [13.2, 13.2, 11.2], "linear_compressibilities_along_x_y_z_per_TPa": [18.6, 18.6, 30.4], "longitudinal_sound_speed_km_per_s": 2.61, "transverse_sound_speed_km_per_s": 1.38, "mean_sound_speed_km_per_s": 1.55, "debye_temperature_K": 188, "minimum_lattice_thermal_conductivity_W_per_m_K": 0.5}, "ground_state": {"method": "r²SCAN", "program": "dft", "energy_above_hull_meV_per_atom": 10, "magnetic_order": "none"}, "notes_on_the_results": {"notes": ["The crystal is so anisotropic that its polycrystal's shear modulus, and what follows from that, is only a rough guide."]}, "run_times": {"this_property": ["r²SCAN relaxation in a fixed cell for the elastic constants, 4 runs (12 atoms, 108 k-points, 4 steps): 7 to 16 s each on 16 vCPUs (Intel Xeon), summing to 42 s."]}}